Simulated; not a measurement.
{"formula": "MgCoIn", "space_group": "Pmmm", "property": "magnetic ground state among collinear orders", "method": {"name": "r²SCAN", "program": "dft", "known_error": "On metals of V to Ni other than oxides and halides in our tests, it told rightly whether a magnet has a net moment or is an antiferromagnet in 82 of 96, made strong magnets' net moments 14% too large on average, and gave moments to 13 of 22 that have no magnetic order. Its competing phases and elements may have used any of our builds. Put on one zero, their energies agreed within 0.13 meV per atom in nine of ten, but about one magnetic run in fifty ended in another state."}, "notes": ["The moments are spins alone, and a site's is that within a sphere whose radius is about 0.4 of its atom's shortest bond.", "r²SCAN puts the magnetic metals Cr, Fe and Co too low in energy beside many of their compounds, so one that has been made can seem unstable, most of all where that element is among its competing phases.", "Plain r²SCAN's moments in the antiferromagnetic metals that we tested were about right where the measured ones are large, but 1 to 2 μB too high where those are about 2 μB or less. Plain r²SCAN also gives moments, small or large, to many metals that have no magnetic order."], "caution": "Some of these results are doubtful; see the notes after them.", "values": {"magnetic_order": "antiferromagnetic", "kind_of_order_is_decided_in_this_method": true, "net_moment_μB_per_formula_unit": 0.0, "site_moments_μB": {"Co": [1.41, -1.41]}, "list_of_orders": [{"order": "the ground state's order (spins opposed in all of the Co–Co pairs at 2.88 Å, all at 4.34 Å and all at 4.46 Å)", "energy_meV_per_magnetic_atom": -136}, {"order": "spins opposed in all of the Co–Co pairs at 2.88 Å, all at 4.34 Å and half at 4.46 Å", "energy_meV_per_magnetic_atom": -56}, {"order": "spins opposed in all of the Co–Co pairs at 2.88 Å, all at 4.34 Å and none at 4.46 Å (1.0 μB on Co)", "energy_meV_per_magnetic_atom": -38}, {"order": "spins opposed in all of the Co–Co pairs at 2.88 Å, none at 4.34 Å and all at 4.46 Å (0.7 μB on Co)", "energy_meV_per_magnetic_atom": -8.0}, {"order": "no moments", "energy_meV_per_magnetic_atom": 0}]}, "structure": {"cell": {"a": 2.924, "b": 4.336, "c": 4.529}, "sites": [["Mg", "1a", 0, 0, 0], ["Co", "1d", 0.5, 0, 0.5], ["In", "1g", 0, 0.5, 0.5]], "relaxed_in": "r²SCAN", "starting_structure": "a calculated one from the Alexandria database"}, "ground_state": {"method": "r²SCAN", "program": "dft", "energy_above_hull_meV_per_atom": 142}, "notes_on_the_results": {"notes": ["By their coarse meshes of k-points, the list's energies can be several meV off.", "Spins are opposed in all of the Co–Co pairs at 2.92 Å. The spins form alternating (111) layers, 2.1 Å apart.", "This is the lowest state found from 11 collinear starts. The list's distances and energies, per Co, are from rougher runs with fewer k-points, on the structure to which parallel spins first relaxed. With the two compared states relaxed and with the full k-points, this state lies 129 meV per Co below parallel spins. The list leaves out further states, from −2.4 up.", "Parallel spins gain 18.1 meV per Co over the state without moments, to which they first led, when they are relaxed from the opposed order's symmetrised structure and larger moments. The comparison of the orders is with that state."]}}